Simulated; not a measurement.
{"formula": "La3Cu4Au2", "space_group": "C2/m", "property": "orbital make-up of the electronic states", "method": {"name": "r²SCAN, with Löwdin's projections of the states", "program": "our DFT code", "known_error": "In our tests on 61 crystals, our DFT code and VASP agreed within 0.05 eV on a centre and 1 point on a share nine times in ten, but another choice of orbitals often changes a share by 10 to 60% of itself, and typically moves a centre by 0.1 eV, or by 0.3 for an early metal's d and 0.7 for a metal's p."}, "notes": ["Our DFT code projects the states on free atoms' orbitals, made orthogonal by Löwdin's method, and our own script averages over energy, so counts and shares are approximate.", "A shell's centre is the mean energy of the middle 80% of its filled states, over all its element's atoms, and its marks are the means around their 10% and 90% points. Its count includes its share of the bonds, so a formally empty shell has one too.", "Energies are from the Fermi level, and states are counted down to −12 eV, or −17 for La 5d. A shell may have gaps between its marks, so its centre is a mean and needn't be a level. Weight in a distant band can pull a mark far out, and the centre too.", "Densities of states are of both spins, and are converged to about 5%, except beside narrow peaks and in dips. Those at the Fermi level are averaged over about 0.1 eV, so beside a steep edge they take in its tail.", "The rest of the states lies in shells that aren't named, such as most elements' outer s, or in no orbital, as between the atoms. Most metals' empty p shells aren't projected on, so their neighbours' counts and shares take in part of that weight.", "The d shell of La is wide enough to take in part of the neighbours' states, so its weight in the filled states and at the Fermi level can be too high.", "The f shell of La is empty in the free atom, so its count is mixed in from other states, and its weight in the filled states and at the Fermi level depends much on the projection.", "These states are calculated without spin–orbit coupling, which would split Au 5d."], "structure": {"cell": {"a": 10.956, "b": 4.413, "c": 8.617, "beta": 108.48}, "sites": [["La", "2a", 0, 0, 0], ["La", "4i", 0.3356, 0, 0.3303], ["Cu", "4i", 0.0532, 0, 0.3965], ["Cu", "4i", 0.2723, 0, 0.9509], ["Au", "4i", 0.3853, 0, 0.7228]], "relaxed_in": "r²SCAN", "starting_structure": "a calculated one from the Alexandria database"}, "values": {"filled_shells": {"La 5d": {"electrons_per_atom": 2.3, "centre_eV": -2.41, "lower_mark_eV": -5.5, "upper_mark_eV": -0.2}, "La 4f": {"electrons_per_atom": 0.2, "centre_eV": -2.08, "lower_mark_eV": -5.2, "upper_mark_eV": -0.1}, "Cu 3d": {"electrons_per_atom": 9.7, "centre_eV": -2.98, "lower_mark_eV": -3.9, "upper_mark_eV": -2.3}, "Au 5d": {"electrons_per_atom": 9.6, "centre_eV": -5.19, "lower_mark_eV": -5.7, "upper_mark_eV": -3.8}}, "states_at_the_fermi_level_per_eV_per_atom": 0.62, "mean_states_per_eV_per_atom_in_ranges_from_the_fermi_level": {"−1.5 to 0 eV": 0.44, "−0.3 to 0 eV": 0.71, "0 to 0.3 eV": 0.57, "0 to 1.5 eV": 0.87}, "shares_at_the_fermi_level_percent": {"La 5d": 54, "La 4f": 7, "Cu 3d": 5, "Au 5d": 2, "the rest": 32}, "states_at_the_fermi_level_per_eV_per_atom_of_its_element": {"La 5d": 1.01, "La 4f": 0.12, "Cu 3d": 0.067, "Au 5d": 0.056}}, "ground_state": {"method": "r²SCAN", "program": "our DFT code", "energy_above_hull_meV_per_atom": 17, "magnetic_order": "none"}, "notes_on_the_results": {"notes": ["Within 1.5 eV of the Fermi level the density of states, per eV and atom and averaged over about 0.1 eV, is highest (1.44) at +0.95 eV. It stays above half of that from +0.38 to +1.38 eV. Within 1.5 eV of the Fermi level it is lowest (0.26) at −0.75 eV."]}, "run_times": {"this_property": ["Our DFT code, r²SCAN single point with density of states (9 atoms, 405 k-points, 2,048-point k-mesh for the density of states): 50 s on 16 vCPUs (AMD EPYC)."]}}